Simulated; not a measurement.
{"formula": "Rb2CuZnF6", "space_group": "P4/mmm", "property": "magnetic ground state among collinear orders", "method": {"name": "r²SCAN", "program": "dft", "known_error": "On oxides and halides that come out as metals without a U in our tests, it told rightly whether a magnet has a net moment or is an antiferromagnet in 25 of 44, and gave moments to 32 of 38 that have no magnetic order. Its competing phases and elements may have used any of our builds. Put on one zero, their energies agreed within 0.13 meV per atom in nine of ten, but about one magnetic run in fifty ended in another state."}, "notes": ["The moments are spins alone, and a site's is that within a sphere whose radius is about 0.4 of its atom's shortest bond.", "A label such as F2 counts that element's sites, in the structure's order.", "Without a U, r²SCAN can turn an insulating oxide or halide with moments into a metal.", "r²SCAN can give a metal moments that are too large, or that the real one lacks, and can choose the wrong order."], "caution": "Some of these results are doubtful; see the notes after them.", "structure": {"cell": {"a": 4.11, "c": 8.106}, "sites": [["Rb", "2g", 0, 0, 0.2464], ["Cu", "1c", 0.5, 0.5, 0], ["Zn", "1d", 0.5, 0.5, 0.5], ["F", "2e", 0, 0.5, 0.5], ["F", "2f", 0, 0.5, 0], ["F", "2h", 0.5, 0.5, 0.2464]], "relaxed_in": "r²SCAN", "starting_structure": "a calculated one, made by putting other elements into a structure from the Materials Project or the Crystallography Open Database and relaxing it with the learned potential PET-OMat"}, "values": {"magnetic_order": "antiferromagnetic", "kind_of_order_is_decided_in_this_method": false, "net_moment_μB_per_formula_unit": 0.0, "site_moments_μB": {"Cu": [0.76, -0.76], "F2": [0.07, -0.07], "F3": [0.04, -0.04]}, "list_of_orders": [{"order": "the ground state's order (spins opposed in none of the Cu–Cu pairs at 4.11 Å and all at 8.11 Å)", "energy_meV_per_magnetic_atom": -0.3}, {"order": "spins opposed in none of the Cu–Cu pairs at 4.11 Å and half at 8.11 Å", "energy_meV_per_magnetic_atom": -0.1}, {"order": "parallel spins", "energy_meV_per_magnetic_atom": 0}, {"order": "spins opposed in 1/4 of the Cu–Cu pairs at 4.11 Å and none at 8.11 Å", "energy_meV_per_magnetic_atom": 15.0}, {"order": "spins opposed in all of the Cu–Cu pairs at 4.11 Å and none at 8.11 Å", "energy_meV_per_magnetic_atom": 98}]}, "ground_state": {"method": "r²SCAN", "program": "dft", "energy_above_hull_meV_per_atom": 22}, "notes_on_the_results": {"notes": ["By their coarse meshes of k-points, the list's energies can be several meV off.", "The magnetic order is undecided, since the lowest states are too close to rank with confidence. One of them has a net moment of 1.0 μB per formula unit, and the values are for another. Spins are parallel out to 5.81 Å, and opposed in all of the Cu–Cu pairs at 8.11 Å and in none at 8.22 Å. The spins form alternating (001) layers, 8.1 Å apart. The pairs that F bridges at over 140° are Cu–F–Cu at 4.11 Å (180°), all parallel.", "This is the lowest state found from nine collinear starts. The list's distances and energies, per Cu, are from rougher runs with fewer k-points, on the structure relaxed from parallel spins. With the full k-points, and relaxed only where that promised a gain, this state lies 0.4 meV per Cu below parallel spins. Relaxing this order promised next to no gain, so its structure is the one to which the parallel start relaxed. The list leaves out further states, from +77 up.", "The Cu ions lie on a symmetry axis and, by a rough count from the net moment, may have their d level partly filled, and no run started from a Jahn–Teller distortion that alternates from ion to ion. So r²SCAN could have missed a gap that needs such a distortion, or an order of the orbitals or charges."]}}